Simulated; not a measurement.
{"formula": "PbSnTe2", "space_group": "R-3m", "property": "lattice thermal conductivity", "of": {"temperature_K": 600}, "method": {"name": "the phonons' Boltzmann equation with three-phonon, four-phonon and isotope scattering, and wave-like tunnelling between branches, on forces from r²SCAN+rVV10", "program": "The DFT code, phono3py 4.13 and FourPhonon 1.3, with our own scripts for the force constants", "known_error": "In our tests near 300 K, some in PBEsol, crystals that were too anharmonic for this method or had imaginary modes came out at 0.3 to 4 times the measured value."}, "notes": ["Pb and Sn are ordered here on sites with like surroundings, over which a real sample may mix them at random. The conductivity is the ordered model's. Scattering by disorder is left out, so the disordered alloy's may be several times lower, above all where it mixes unlike masses.", "Wavevectors q are in the reciprocal axes of the conventional cell.", "The vibrations are calculated without spin–orbit coupling, which can shift them with such heavy atoms.", "The remaining notes are on the crystal's structure and ground state.", "Without spin–orbit coupling, the gap in r²SCAN+rVV10 of a compound of Pb, Bi or Po can be far wider than the real one, as it is in PbTe and Bi₂Te₃.", "With spin–orbit coupling a gap in r²SCAN+rVV10 is usually too narrow, so it needn't be nearer the real one than the gap without."], "caution": "Some of these results are doubtful; see the notes after them.", "structure": {"cell": {"a": 4.534, "c": 22.218}, "sites": [["Pb", "3a", 0, 0, 0], ["Sn", "3b", 0, 0, 0.5], ["Te", "6c", 0, 0, 0.2473]], "relaxed_in": "r²SCAN+rVV10", "starting_structure": "a calculated one from the Materials Project"}, "values": {"conductivity_W_per_m_K": null}, "ground_state": {"method": "r²SCAN+rVV10", "program": "dft", "energy_above_hull_meV_per_atom": 5, "magnetic_order": "none"}, "notes_on_the_results": {"notes": ["The conductivity isn't settled, since in displacements as large as thermal motion's at 600 K the cubic forces are 38.0% of the harmonic ones, and we trust force constants of the lattice at rest only up to 30%. The fitted force constants give no imaginary phonon.", "Its phonons' widths are on average 16.1% of their frequencies, counting none as over 100%, where we trust this perturbation theory only up to 8%. Without four-phonon scattering, whose calculated rates are unsure once they are so high, the mean width would be 9.8%. The solution itself came to 0.62 W/(m K), as a mean over directions. That and the figures below may be far off, and count as no values. In our tests, crystals that were too anharmonic mostly came out at 0.4 to 0.9 times their measured conductivities, but CuI at 4 times. The force constants were fitted to the forces in 108 randomly displaced supercells, with Born charges found by perturbation theory with r²SCAN.", "By direction, the solution came to 0.63 W/(m K) in the plane of a and b, and 0.61 along c.", "The heat capacity is 1.25 MJ/(m³ K). In displacements as large as classical thermal motion's, the cubic forces are 38% of the harmonic ones. The strongest bonds set that figure, which says little of a loosely held atom. Over all the modes, most of which carry little heat, the phonons' widths are on average 16.1% of their frequencies, and would be 9.8% without four-phonon scattering. Four-phonon collisions make 30% of the scattering of those that carry the heat.", "Half of the heat is carried by phonons below 40 cm⁻¹, and nine tenths below 93, in a spectrum that reaches 135. Half is carried by free paths of over 1.4 nm, in modes that hold 8.7% of the heat capacity. Half is carried by phonons that are faster than 1.5 km/s, and half by those that live longer than 0.97 ps. These medians follow whichever modes still carry the heat, so more scattering can raise them.", "By frequency, in steps of 20 cm⁻¹ from zero, the shares of the heat are 13, 37, 15, 14, 14 and 6%, with 1% above 120. By branch, counted from the lowest at each wavevector, the first 6 carry 26, 19, 16, 4, 5 and 4%, and the other 6 together 27%.", "These are the 8 modes with the largest shares of the heat on this mesh of 3,249 wavevectors, each with its number of equivalent wavevectors, its frequency, speed and lifetime, and their joint share: branch 3 at q = (1/19, 0, 0), ×6, 15 cm⁻¹, 3.5 km/s, 4.4 ps, 1.4%; branch 3 at q = (0, 0, 1/3), ×2, 15 cm⁻¹, 2.9 km/s, 13 ps, 1.2%; branch 3 at q = (0, 1/19, 1/3), ×6, 21 cm⁻¹, 3.1 km/s, 4.2 ps, 1.1%; branch 2 at q = (1/19, 0, 0), ×6, 9 cm⁻¹, 2.2 km/s, 6.9 ps, 0.9%; branch 1 at q = (1/19, 0, 0), ×6, 8 cm⁻¹, 2.1 km/s, 7.6 ps, 0.9%; branch 1 at q = (1/19, 0, 1/3), ×6, 9 cm⁻¹, 1.6 km/s, 11 ps, 0.8%; branch 3 at q = (1/19, 0, 1/3), ×6, 26 cm⁻¹, 3.8 km/s, 1.8 ps, 0.7%; branch 2 at q = (1/19, 1/19, 1/3), ×12, 15 cm⁻¹, 2.1 km/s, 3.6 ps, 0.7%. The modes nearest Γ also stand for the longer waves that the mesh misses, so their shares, and those of the lowest frequencies, depend on the mesh. The four-phonon rates are sampled at random, so the lifetime and share of a mode that is scattered mostly that way can be far off.", "It would be 35% higher without four-phonon scattering, the same with one isotope of each element, and 2% lower by relaxation times, which treat every collision as resisting the flow. Tunnelling between modes gives 40% of it, or 0.25 W/(m K), which is left out of the shares of the heat above. Tunnelling isn't calculated again for any figure in grains, with one isotope or without four-phonon scattering. Our own correction for the longest sound waves, which phono3py's mesh samples poorly, gives 2% of the conductivity. In grains of 100 nm, whose walls scatter every phonon, it is 0.61 W/(m K), or 98% as much.", "At 600 K its phonons are strongly damped. Heat then also shifts their frequencies, which is left out, and can change the value by a third or more.", "A separate calculation of its harmonic spectrum, by frozen waves, found no imaginary mode at its own wavevectors."]}, "run_times": {"this_property": ["Drawing of randomly displaced supercells: 1 s on 4 vCPUs (AMD EPYC).", "r²SCAN+rVV10 single point, 112 runs: from 6 s (20 atoms, 18 k-points) to 35 s (32 atoms, 18 k-points) on 16 vCPUs, summing to 29 min.", "r²SCAN DFPT permittivity and Born charges with their ground state (4 atoms, 256 k-points, 1,372-point k-mesh for the density and further k-points of its own for the field's response): 2.9 min on 4 vCPUs (AMD EPYC).", "phono3py and FourPhonon, phonon Boltzmann transport with three-phonon scattering and randomly sampled four-phonon processes, after a fit of force constants to given forces (4 atoms, 3,249 three-phonon q-points): 2.7 min on 16 vCPUs (Intel Xeon).", "Together these used 8.6 vCPU-hours."]}}